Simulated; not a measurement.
{"material": "amorphous Si₀.₈Ga₀.₂O₁.₃₈N₀.₃₅ on 4H-SiC", "family": "amorphous insulators on GaN and silicon carbide", "design": {"channel": "4H-SiC", "host": "Si", "guest": "Ga", "share": 0.2, "nitrogen": 0.2}, "what": "one cell of amorphous Si₀.₈Ga₀.₂O₁.₃₈N₀.₃₅", "formula": "Ga9N15O61Si35", "method": "Quenched from the melt with the learned potential PET-MAD, which also gave the vibrations, and relaxed with its cell in r²SCAN (our DFT code). The gap with vibrations is from one snapshot, so its difference from the gap at rest is noisy. A gap is at Γ. It passes over one filled level for every 20 anions, and up to as many empty ones that are spread over fewer than ten atoms. The optical permittivity is from r²SCAN in VASP.", "check_against_measurements": {"summary": "Barriers for holes were compared with 18 photoemission values from three groups, mostly of simple oxides on GaN. A change of insulator within one group's values was 0.63 eV off, against 1.03 eV for predicting no change, but among the metal oxides alone it was hardly better than predicting no change. Barriers for electrons failed the same check (1.6 eV off, no better than no change), and oxynitrides, the interface's own dipole and the other properties are unchecked.", "properties": {"barrier for holes": {"bar": "missed, with an error in a change of 0.63 eV, where 0.5 was allowed and predicting no change gives 1.03", "least_change_taken_as_resolved": "0.65 eV"}}, "failed": {"barrier for electrons": "an error in a change of 1.63 eV, against a bar of 0.50 and 1.60 for predicting no change"}}, "known_limit": "Against 12 measured cases on GaN and SiC, ten of this method's conduction edges were within about 0.8 eV, as often high as low. MgO's was about 3 eV too low, and that of an oxide of Al and Ti 1.5 eV too high. So a change in the barrier for electrons between insulators was no better than predicting none.", "caveats": ["By our own rule, a cell is partly crystallised if its cations' strongest Bragg peak is over half a perfect crystal's. Glassy ones have 0.15 to 0.4 of it, and some lie between.", "The hybrid's gaps of these glasses can miss those of real films by about 2 eV either way. Silica's is 9.9 eV against a measured 8.9 (Afanas'ev and Stesmans, 2000), and MgO's barriers on GaN are 2.3 eV for holes and 0.1 for electrons, against a measured 1.2 and 2.8 (Supardan and colleagues, 2019)."], "quench_ps": 13.8, "partly_crystallised": false, "density_g_cm3": 2.735, "optical_permittivity_zz": 2.566, "gap_ev": {"r2scan": 3.82, "hse06": 4.901, "dielectric_dependent_pbe0": 6.997, "dielectric_dependent_pbe0_with_vibrations": 6.888}, "cations": {"Ga": {"anions_around": 3.444, "median_bond_angstrom": 1.847}, "Si": {"anions_around": 4.0, "median_bond_angstrom": 1.633}}, "largest_force_left_ev_angstrom": 0.053, "structure_from_learned_potential": {"lattice_angstrom": [[11.913, 0.0, 0.0], [0.0, 11.913, 0.0], [0.0, 0.0, 11.913]], "sites_fractional": [["Ga", 0.6441, 0.3837, 0.3056], ["N", 0.3372, 0.1346, 0.1924], ["Ga", 0.1436, 0.3699, 0.2841], ["O", 0.5961, 0.5393, 0.7948], ["O", 0.6386, 0.7095, 0.5308], ["O", 0.1123, 0.0877, 0.9165], ["O", 0.1431, 0.6576, 0.1006], ["Si", 0.3866, 0.3992, 0.4096], ["O", 0.0259, 0.1833, 0.735], ["Ga", 0.9091, 0.5568, 0.0256], ["N", 0.3753, 0.6, 0.0308], ["O", 0.4054, 0.7417, 0.7537], ["N", 0.5414, 0.4979, 0.1065], ["N", 0.257, 0.894, 0.8212], ["Si", 0.4315, 0.7936, 0.2578], ["O", 0.446, 0.42, 0.9013], ["O", 0.504, 0.7573, 0.1476], ["O", 0.4774, 0.9445, 0.8084], ["O", 0.8695, 0.5034, 0.6451], ["O", 0.6804, 0.9379, 0.2506], ["O", 0.7769, 0.4589, 0.3168], ["O", 0.8633, 0.0835, 0.6213], ["O", 0.6168, 0.7668, 0.7644], ["O", 0.0425, 0.7431, 0.2855], ["O", 0.9981, 0.6526, 0.7455], ["Ga", 0.4757, 0.5536, 0.24], ["Si", 0.2731, 0.7568, 0.5577], ["O", 0.8333, 0.2104, 0.3845], ["Ga", 0.2812, 0.0289, 0.2929], ["Si", 0.505, 0.8347, 0.7307], ["Si", 0.8724, 0.6278, 0.702], ["O", 0.0803, 0.5261, 0.5805], ["Si", 0.268, 0.6138, 0.372], ["O", 0.3737, 0.3504, 0.096], ["O", 0.7852, 0.6421, 0.8042], ["O", 0.9919, 0.464, 0.9404], ["Si", 0.6525, 0.6576, 0.8366], ["Si", 0.8855, 0.8497, 0.0482], ["O", 0.5421, 0.0478, 0.1218], ["O", 0.3672, 0.0168, 0.9966], ["O", 0.517, 0.8725, 0.5994], ["Si", 0.2716, 0.7537, 0.7909], ["Si", 0.5694, 0.4136, 0.8421], ["O", 0.204, 0.4806, 0.9894], ["Si", 0.9585, 0.4763, 0.5445], ["O", 0.8976, 0.0959, 0.9466], ["N", 0.9912, 0.3573, 0.313], ["N", 0.6176, 0.6861, 0.9755], ["Si", 0.7411, 0.0255, 0.5997], ["O", 0.9502, 0.3406, 0.5302], ["Ga", 0.937, 0.8474, 0.3109], ["O", 0.1825, 0.0009, 0.396], ["O", 0.7025, 0.7168, 0.2021], ["O", 0.7007, 0.058, 0.4754], ["Ga", 0.2309, 0.9825, 0.6924], ["Si", 0.0655, 0.032, 0.4525], ["Si", 0.2348, 0.612, 0.0069], ["Si", 0.112, 0.5936, 0.6948], ["Si", 0.4795, 0.706, 0.0236], ["Si", 0.6538, 0.0594, 0.1965], ["N", 0.3664, 0.6658, 0.2824], ["O", 0.3134, 0.511, 0.4472], ["Si", 0.6723, 0.8119, 0.2953], ["Si", 0.4251, 0.4599, 0.0311], ["Si", 0.9532, 0.2659, 0.415], ["O", 0.9995, 0.8985, 0.9865], ["O", 0.6357, 0.1498, 0.2967], ["O", 0.1482, 0.496, 0.7806], ["O", 0.7803, 0.7981, 0.3907], ["N", 0.3706, 0.9195, 0.2231], ["O", 0.8908, 0.891, 0.1772], ["O", 0.8529, 0.7077, 0.5924], ["N", 0.2963, 0.3333, 0.3188], ["O", 0.1684, 0.2925, 0.1533], ["N", 0.5841, 0.3112, 0.739], ["O", 0.1479, 0.3018, 0.8735], ["O", 0.9656, 0.9505, 0.4159], ["O", 0.164, 0.5549, 0.2946], ["O", 0.411, 0.8076, 0.9643], ["Si", 0.7574, 0.7761, 0.53], ["N", 0.7632, 0.5252, 0.0722], ["Si", 0.7283, 0.6646, 0.0744], ["Si", 0.7745, 0.0574, 0.9908], ["Si", 0.5207, 0.775, 0.5009], ["O", 0.652, 0.3741, 0.9445], ["O", 0.9361, 0.5426, 0.4267], ["Si", 0.9089, 0.4754, 0.3097], ["Si", 0.663, 0.4252, 0.0741], ["O", 0.7538, 0.8922, 0.5978], ["O", 0.6501, 0.0762, 0.6826], ["O", 0.676, 0.1121, 0.9178], ["O", 0.0415, 0.164, 0.4303], ["O", 0.9673, 0.5504, 0.2011], ["O", 0.4019, 0.7137, 0.5232], ["O", 0.2758, 0.8912, 0.5775], ["O", 0.4169, 0.3312, 0.5249], ["O", 0.0783, 0.0191, 0.5931], ["Si", 0.375, 0.923, 0.9], ["Si", 0.3001, 0.2742, 0.1839], ["O", 0.6469, 0.2829, 0.4679], ["N", 0.8597, 0.7114, 0.032], ["Si", 0.9816, 0.0672, 0.6823], ["N", 0.2095, 0.6973, 0.6732], ["Si", 0.0002, 0.0117, 0.9127], ["O", 0.2176, 0.6861, 0.8954], ["Si", 0.4085, 0.0279, 0.1269], ["Si", 0.1166, 0.4321, 0.8964], ["Si", 0.0784, 0.6348, 0.2186], ["Ga", 0.5495, 0.3107, 0.5875], ["N", 0.5094, 0.448, 0.3493], ["N", 0.5406, 0.8027, 0.3599], ["O", 0.9805, 0.9738, 0.7806], ["O", 0.2084, 0.7121, 0.4457], ["O", 0.7792, 0.9199, 0.9909], ["Ga", 0.6398, 0.177, 0.7923], ["O", 0.2382, 0.1288, 0.7394], ["O", 0.7565, 0.0982, 0.119], ["Si", 0.7065, 0.1739, 0.4092], ["Si", 0.1379, 0.18, 0.8174], ["O", 0.6734, 0.3263, 0.1656]]}, "structure_after_r2scan": {"lattice_angstrom": [[12.112, -0.117, 0.283], [-0.117, 11.649, -0.13], [0.283, -0.13, 12.044]], "sites_fractional": [["Ga", 0.6421, 0.3628, 0.2898], ["N", 0.3343, 0.1309, 0.1973], ["Ga", 0.1455, 0.3673, 0.2917], ["O", 0.5914, 0.541, 0.7897], ["O", 0.631, 0.7045, 0.523], ["O", 0.1089, 0.0891, 0.8986], ["O", 0.1476, 0.6517, 0.1072], ["Si", 0.3872, 0.3935, 0.411], ["O", 0.026, 0.1808, 0.7236], ["Ga", 0.9057, 0.5574, 0.0341], ["N", 0.3734, 0.5997, 0.0329], ["O", 0.407, 0.7423, 0.7483], ["N", 0.5387, 0.5038, 0.1007], ["N", 0.2708, 0.8994, 0.8313], ["Si", 0.4352, 0.7911, 0.2594], ["O", 0.4446, 0.4171, 0.9045], ["O", 0.5052, 0.7607, 0.1451], ["O", 0.4846, 0.9489, 0.8087], ["O", 0.8745, 0.5002, 0.6491], ["O", 0.6863, 0.9536, 0.2625], ["O", 0.7797, 0.4293, 0.3065], ["O", 0.8596, 0.0826, 0.6217], ["O", 0.6159, 0.7685, 0.7605], ["O", 0.0389, 0.7395, 0.2886], ["O", 0.9906, 0.6726, 0.7303], ["Ga", 0.478, 0.5445, 0.2428], ["Si", 0.275, 0.7628, 0.5593], ["O", 0.841, 0.2032, 0.4056], ["Ga", 0.2737, 0.0218, 0.293], ["Si", 0.5087, 0.8364, 0.7278], ["Si", 0.8685, 0.6327, 0.6943], ["O", 0.0784, 0.5375, 0.5732], ["Si", 0.2696, 0.6115, 0.3751], ["O", 0.3742, 0.3501, 0.1005], ["O", 0.7819, 0.6473, 0.7982], ["O", 0.9901, 0.4642, 0.9488], ["Si", 0.6513, 0.6607, 0.8324], ["Si", 0.8857, 0.8547, 0.0473], ["O", 0.5471, 0.0609, 0.1447], ["O", 0.3906, 0.0172, 0.006], ["O", 0.5209, 0.8759, 0.5984], ["Si", 0.2765, 0.7556, 0.7932], ["Si", 0.5652, 0.4137, 0.8398], ["O", 0.2031, 0.4803, 0.9762], ["Si", 0.9611, 0.4748, 0.5442], ["O", 0.8981, 0.1049, 0.9464], ["N", 0.9948, 0.3469, 0.3157], ["N", 0.6203, 0.688, 0.9718], ["Si", 0.7395, 0.0225, 0.6018], ["O", 0.966, 0.3363, 0.5348], ["Ga", 0.9325, 0.8441, 0.306], ["O", 0.1719, 0.9777, 0.3889], ["O", 0.6991, 0.7287, 0.1937], ["O", 0.6934, 0.0584, 0.4837], ["Ga", 0.2521, 0.9857, 0.7057], ["Si", 0.0595, 0.0209, 0.45], ["Si", 0.2374, 0.6113, 0.0069], ["Si", 0.104, 0.6061, 0.6894], ["Si", 0.4826, 0.7036, 0.0246], ["Si", 0.661, 0.0748, 0.2068], ["N", 0.3712, 0.6598, 0.285], ["O", 0.3165, 0.5102, 0.4481], ["Si", 0.6727, 0.8203, 0.2936], ["Si", 0.4234, 0.4601, 0.0331], ["Si", 0.9622, 0.2579, 0.4211], ["O", 0.9972, 0.9049, 0.981], ["O", 0.6521, 0.1749, 0.3084], ["O", 0.1288, 0.5097, 0.7774], ["O", 0.7751, 0.7948, 0.384], ["N", 0.374, 0.917, 0.2287], ["O", 0.8943, 0.893, 0.1762], ["O", 0.8411, 0.6973, 0.5801], ["N", 0.2945, 0.3307, 0.3232], ["O", 0.173, 0.2913, 0.1589], ["N", 0.5742, 0.3039, 0.7428], ["O", 0.1408, 0.3085, 0.8579], ["O", 0.9536, 0.9488, 0.4124], ["O", 0.1638, 0.5533, 0.3012], ["O", 0.4206, 0.8036, 0.9608], ["Si", 0.7512, 0.7691, 0.5216], ["N", 0.7583, 0.5269, 0.0743], ["Si", 0.7261, 0.669, 0.0682], ["Si", 0.7759, 0.0658, 0.9935], ["Si", 0.5204, 0.7774, 0.4975], ["O", 0.6509, 0.3814, 0.934], ["O", 0.9254, 0.5309, 0.4281], ["Si", 0.9078, 0.4597, 0.3106], ["Si", 0.6571, 0.4275, 0.0646], ["O", 0.7523, 0.8868, 0.5918], ["O", 0.6527, 0.0654, 0.6949], ["O", 0.6807, 0.1183, 0.923], ["O", 0.0504, 0.157, 0.4263], ["O", 0.9691, 0.541, 0.2054], ["O", 0.4007, 0.7182, 0.5214], ["O", 0.2809, 0.9007, 0.5807], ["O", 0.4161, 0.3277, 0.5251], ["O", 0.0654, 0.0072, 0.5849], ["Si", 0.3877, 0.9233, 0.9065], ["Si", 0.3, 0.2719, 0.1885], ["O", 0.6528, 0.2859, 0.4932], ["N", 0.8591, 0.7134, 0.0278], ["Si", 0.9759, 0.0608, 0.6761], ["N", 0.2111, 0.7046, 0.677], ["Si", 0.9943, 0.016, 0.9047], ["O", 0.2241, 0.6895, 0.8999], ["Si", 0.4175, 0.0281, 0.1378], ["Si", 0.1099, 0.439, 0.8908], ["Si", 0.0796, 0.6277, 0.2242], ["Ga", 0.5399, 0.3089, 0.5952], ["N", 0.5114, 0.4336, 0.3432], ["N", 0.5414, 0.8055, 0.3578], ["O", 0.9671, 0.9722, 0.778], ["O", 0.2124, 0.7142, 0.4502], ["O", 0.7806, 0.9251, 0.9981], ["Ga", 0.6367, 0.1747, 0.7988], ["O", 0.2392, 0.1374, 0.7267], ["O", 0.7598, 0.1101, 0.1218], ["Si", 0.7124, 0.1805, 0.4284], ["Si", 0.1331, 0.184, 0.8018], ["O", 0.6578, 0.3197, 0.1443]]}, "run_times": ["r²SCAN and HSE06 on the channel's crystal in our DFT code (8 atoms): 8 s on 16 vCPUs (Intel Xeon).", "melt, quench and vibrations of the glass with PET-MAD, 6 runs (120 atoms): 1,147 to 1,505 s each on 4 vCPUs (Intel Xeon).", "r²SCAN relaxation of the glass in our DFT code, 6 runs (120 atoms): 167 to 395 s each on 16 vCPUs (AMD EPYC).", "levels of the glass in our DFT code, once with HSE06 and twice with dielectric-dependent PBE0, 6 runs (120 atoms): 233 to 493 s each on 16 vCPUs (AMD EPYC, Intel Xeon).", "melt and quench of the insulator on the channel with PET-MAD, 10 runs (288 atoms): 742 to 2,166 s each on 16 vCPUs (AMD EPYC, Intel Xeon).", "r²SCAN relaxation of the stack in our DFT code, 10 runs (384 atoms): 125 to 421 s each on 16 vCPUs (AMD EPYC, Intel Xeon)."]}